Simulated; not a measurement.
{"formula": "MgCu2Au2", "space_group": "C2/m", "property": "plasma frequency and Fermi velocity", "method": {"name": "r²SCAN", "program": "Our DFT code and BoltzTraP2 26.3.1", "known_error": "In our tests on 28 metals, its plasma frequencies missed the measured ones by 13% in the median and were mostly too high, most of all in the magnets Fe and FeSn, at 1.7 and 2.6 times the measured."}, "notes": ["BoltzTraP2 interpolated the bands from 779 irreducible k-points. The sums over the Fermi surface are at 300 K, without spin–orbit coupling. The plasma frequency is Drude's, unscreened. All electrons are taken to have one mean free path λ, which isn't calculated. Correlations that make electrons heavier are left out."], "structure": {"cell": {"a": 8.643, "b": 3.965, "c": 6.119, "beta": 134.12}, "sites": [["Mg", "2a", 0, 0, 0], ["Cu", "4i", 0.4042, 0, 0.5943], ["Au", "4i", 0.2092, 0, 0.7926]], "relaxed_in": "r²SCAN", "starting_structure": "a calculated one from the Alexandria database"}, "values": {"plasma_frequency_eV": 8.02, "rms_fermi_velocity_1e5_m_per_s": 11.6, "resistivity_times_mean_free_path_1e-16_ohm_m2": 8.97, "lowest_plasma_frequency_eV": 7.79, "highest_plasma_frequency_eV": 8.38, "resistivity_times_mean_free_path_along_best_axis_1e-16_ohm_m2": 8.19, "resistivity_times_mean_free_path_along_worst_axis_1e-16_ohm_m2": 9.49}, "ground_state": {"method": "r²SCAN", "program": "our DFT code", "energy_above_hull_meV_per_atom": 59, "magnetic_order": "none"}, "repeats": [{"of": "a sum over the Fermi surface", "report": ["Fermi surface at 300 K, on the structure that our DFT code relaxed, by BoltzTraP2 on VASP's bands in r²SCAN without spin–orbit coupling.", "The plasma frequency is 8.40 eV normal to the ab plane, 7.89 along b and 7.81 along a, with a root mean square of 8.04. The root-mean-square velocity is 11.6 × 10⁵ m/s. On its own k-mesh and at 300 K, this sum has 0.27 states per eV and atom at the Fermi level.", "With one mean free path for all electrons, the resistivity times that path is 8.18 × 10⁻¹⁶ Ω m² at 4° from the normal to the ab plane, 9.34 along b and 9.47 at 4° from a, with a harmonic mean of 8.96.", "Each run chooses its own uniform k-mesh, which here has 2,916 points, so part of any difference from another run may be the mesh's."], "run_times": {"this_calculation": ["BoltzTraP2, band interpolation and Boltzmann transport, 2 runs (5 atoms, 4 bands): 8 s (296 irreducible k-points) and 10 s (779 irreducible k-points) on 4 vCPUs (AMD EPYC)."]}}], "notes_on_the_results": {"notes": ["The plasma frequency is 8.38 eV normal to the ab plane, 7.87 along b and 7.79 along a, with a root mean square of 8.02. On their own k-mesh, these sums have 0.28 states per eV and atom at the Fermi level.", "The resistivity times λ is 8.19 × 10⁻¹⁶ Ω m² at 3° from the normal to the ab plane, 9.34 along b and 9.49 at 3° from a, with a harmonic mean of 8.97."]}, "run_times": {"this_property": ["Our DFT code, r²SCAN single point with band energies, 2 runs (5 atoms, 640 k-points): 22 s (bands at 320 k-points) and 23 s (bands at 296 k-points) on 4 vCPUs (AMD EPYC).", "Our DFT code, r²SCAN single point with band energies (5 atoms, 640 k-points, bands at 779 k-points): 10 s on 16 vCPUs (AMD EPYC).", "BoltzTraP2, band interpolation and Boltzmann transport, 2 runs (5 atoms, 4 bands): 8 s (779 irreducible k-points) and 9 s (296 irreducible k-points) on 4 vCPUs (AMD EPYC).", "Together these used 6.8 vCPU-minutes."]}}